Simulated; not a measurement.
{"material": "amorphous SiO₂/largely crystalline HfO₂ with an oxide layer of 50% Al and 50% Ho, at 10.9×10¹⁴ cations/cm²", "family": "thinner and thicker dipole layers between amorphous silica and largely crystalline hafnia", "design": {"dopant": "Al", "codopant": "Ho", "share": 50, "cations": 12}, "added_cations_1e14_per_cm2": {"Al": 5.44, "Ho": 5.44}, "method": "Learned potentials made this structure. NEP89 quenched the two films, and PET-MAD relaxed them, and then, with every mass set to 25 u, melted the middle of the stack at 5000 K, held it at 3200 K for 4.5 ps, cooled it to 1400 K in 9 ps and then to 100 K, and relaxed it. r²SCAN in our DFT code at 500 eV (PAW, Γ point, dipole correction) then relaxed it for up to 12 steps, towards 0.12 eV/Å. Atoms tagged 0 stayed where the potentials put them, and those tagged 2 moved as one body. The undoped stacks' and crystalline oxides' values were calculated beforehand in our DFT code, with the same PAW files. A threshold shift is the vacuum step of a blank, which is the same stack with a layer of HfO₂, less this stack's. The learned potential is poor for open 4f shells, so it melted Y in place of Ho, and only the DFT relaxation tells the two apart. There Ho is trivalent, with its 4f electrons held in the core, so their levels are left out of the gap. The blank's layer has as many cations as this one. What HSE06 adds to the blank is taken from a blank with eight. No cell was tested for whether bonds still join the silica to the hafnia.", "check_against_measurements": "At this dose the method failed its check. With La, Al and Y, mean shifts from the blank were 0.37 V off, where predicting no shift gives 0.29, though the three came out in the measured order. From the stack with no layer, which wasn't the check's zero, they were 0.20 V off. The measured values were interpolated or scaled from other doses, and the other elements and quantities are unchecked at this one. Measured with Al alone, in other stacks: +40 mV for each 10¹⁴/cm² (Suarez-Segovia et al., IEEE Electron Device Letters), and +0.12 V for 0.56 nm of its oxide (Zheng et al., IEEE Transactions on Electron Devices, 2022). No measured shift was compared for Ho.", "limits": "There is no silicon channel, gate metal or fixed charge, and the layer was put at the interface by hand. The potentials have no explicit long-range electrostatics. PET-MAD's energies favour large dipoles more than r²SCAN's do, so it probably exaggerates differences between layers. The slab's free faces can set its gap. The melt's height is fixed by an assumed volume for each oxide, which the added thickness mostly repeats.", "note": "This is one small glass. Its step scatters from glass to glass by 0.6 to 1.2 V, depending on the layer, so only the mean of many is a prediction. A state's shares are as our DFT code divides it among the atoms, and another division would give other shares.", "caution": "Some of these results are doubtful; see the notes after them.", "zero_of_the_shifts": "The blank only adds HfO₂ to HfO₂, which should shift nothing, yet its vacuum step lies 0.41 ± 0.05 V from that of the stack with no layer, for an unknown cause. So the zero of these shifts is unsure by about that much, and those from the blank were mostly more negative than the measured ones. This layer's mean shift is negative from the blank and positive from the stack with no layer, so the calculation doesn't show which way it moves a threshold.", "threshold_shift_of_all_cells_V": {"mean": -0.282, "standard_error": 0.087, "cells": 128, "mean_from_the_stack_with_no_layer": 0.128}, "r2SCAN": {"vacuum_step_hafnia_less_silica_eV": -0.759, "slab_gap_eV": 3.969, "highest_filled_state_shares": {"O": 0.95, "Si": 0.0, "Hf": 0.03, "Ho": 0.02, "Al": 0.0}, "lowest_empty_state_shares": {"O": 0.39, "Si": 0.0, "Hf": 0.61, "Ho": 0.0, "Al": 0.0}, "threshold_shift_V": 0.198, "largest_force_left_eV_per_angstrom": 0.086, "dopants": {"Al": {"effective_coordination_number": 4.25, "oxygen_bond_angstrom": 1.802, "share_of_its_oxygens_on_Si": 0.14, "share_of_its_oxygens_on_Hf": 0.64}, "Ho": {"effective_coordination_number": 5.02, "oxygen_bond_angstrom": 2.243, "share_of_its_oxygens_on_Si": 0.41, "share_of_its_oxygens_on_Hf": 0.44}}, "Si_O_Si_bridges": 43, "oxygens_on_one_Si": 10, "O_O_bonds": 0}, "structure_from_the_learned_potentials": {"cell_angstrom": [10.5, 10.5, 30.0], "elements": "O O Si Si Si O O O Si O O Si O O Si O Si O Si Si O O O O O Si O Si O O O O Si O Si Si O O Si O O O O Si O O O O O O Si O O Si O O O O O O Si O Si O Si Si O O O Si Si O O O O O O O Hf O O Hf O Hf O Hf Hf O Hf O Hf Hf O O Hf O O O Hf O O O O O O Hf O O Hf O O Hf O O Hf O Hf O Hf O Hf Hf Hf O Hf O Hf O O O Hf O O O O O O O O O Hf O O Hf O Ho O O O O O Al Al Al O O Ho Ho O O O Al Ho O Al Al O O O O Ho O Ho O", "tags": "111000111001100110111010000111100000001000100111101011110011111010111000221111211121221112211211222122211221112111112111122122111212121122111112111111111111111111111111111111", "positions_angstrom": [[5.965, 10.475, 11.108], [9.98, 0.617, 10.658], [0.727, 6.937, 10.859], [5.177, 0.056, 6.918], [10.236, 8.836, 7.303], [8.065, 0.122, 8.617], [3.478, 4.182, 12.45], [3.743, 0.957, 10.242], [8.705, 3.276, 13.057], [1.141, 4.42, 7.697], [4.697, 5.555, 5.737], [0.041, 5.535, 13.341], [6.038, 5.85, 13.695], [2.021, 5.082, 5.332], [1.091, 3.98, 6.131], [1.609, 0.94, 12.476], [5.731, 10.168, 12.688], [6.965, 6.523, 6.88], [9.144, 10.093, 9.734], [5.119, 3.608, 9.229], [0.935, 6.4, 9.329], [5.476, 10.496, 8.481], [7.937, 6.887, 9.21], [4.266, 1.364, 6.518], [8.49, 2.088, 6.888], [3.159, 6.142, 5.863], [2.283, 10.496, 5.547], [5.326, 0.777, 9.861], [1.072, 5.825, 12.082], [0.127, 0.568, 18.775], [2.971, 5.238, 9.857], [9.384, 10.019, 6.508], [2.674, 8.983, 6.061], [4.204, 9.258, 6.638], [2.622, 1.268, 6.531], [8.585, 3.684, 6.544], [8.774, 4.814, 7.724], [2.877, 6.382, 7.45], [2.678, 1.839, 9.394], [6.706, 0.15, 6.311], [2.934, 7.616, 5.179], [1.292, 8.655, 6.892], [1.428, 2.305, 10.31], [8.154, 0.487, 7.039], [1.854, 2.555, 5.952], [8.275, 9.128, 10.688], [3.602, 3.073, 8.828], [9.087, 4.891, 13.06], [5.213, 4.41, 10.648], [9.471, 7.399, 7.111], [3.824, 5.118, 11.222], [7.084, 4.106, 5.953], [6.962, 7.086, 11.584], [0.494, 1.599, 11.472], [8.516, 2.758, 14.601], [5.36, 8.545, 13.09], [10.009, 3.853, 5.698], [5.543, 4.683, 8.101], [4.334, 0.488, 13.022], [9.623, 7.003, 11.157], [8.199, 7.518, 10.658], [1.557, 8.189, 11.4], [2.8, 0.728, 13.583], [2.164, 1.002, 8.09], [5.704, 6.993, 12.559], [2.068, 5.464, 8.513], [10.023, 2.542, 12.358], [5.966, 2.254, 9.526], [6.003, 3.292, 15.223], [8.352, 6.4, 7.743], [6.032, 5.204, 6.627], [10.206, 9.215, 8.884], [9.336, 3.285, 23.177], [1.831, 10.145, 22.558], [7.889, 8.854, 21.14], [8.101, 5.044, 16.268], [3.193, 4.423, 16.024], [1.225, 3.164, 19.254], [3.273, 8.546, 23.006], [10.226, 5.18, 21.423], [7.761, 4.09, 21.28], [6.276, 7.63, 20.839], [9.915, 8.629, 24.821], [5.925, 3.7, 22.15], [1.861, 1.55, 24.483], [3.042, 1.509, 22.82], [6.312, 10.367, 18.369], [4.928, 5.658, 21.904], [7.327, 3.013, 19.444], [4.09, 3.327, 22.972], [8.648, 1.366, 22.972], [0.612, 10.49, 20.7], [8.029, 9.402, 18.443], [6.772, 4.701, 23.717], [5.838, 0.18, 21.811], [4.734, 1.254, 18.38], [9.727, 6.979, 22.935], [7.174, 7.692, 24.748], [5.898, 6.565, 23.796], [10.494, 8.517, 20.264], [9.842, 10.12, 22.681], [1.466, 3.501, 22.683], [1.942, 8.597, 24.636], [6.704, 1.945, 22.604], [3.12, 6.119, 18.092], [0.588, 6.872, 24.396], [1.685, 6.761, 22.698], [9.67, 1.597, 21.163], [4.215, 5.231, 19.806], [1.773, 1.701, 21.13], [1.854, 4.976, 24.706], [3.041, 1.693, 19.35], [9.242, 3.662, 19.036], [6.455, 3.518, 17.734], [10.348, 2.285, 17.8], [5.421, 9.425, 20.195], [8.681, 5.189, 22.937], [2.109, 8.628, 17.617], [0.249, 3.298, 20.968], [2.501, 5.16, 20.885], [0.945, 6.739, 20.784], [2.985, 5.122, 22.997], [0.473, 3.334, 24.377], [0.664, 5.857, 19.003], [8.344, 8.488, 23.343], [9.857, 1.368, 24.664], [3.448, 8.518, 18.969], [9.86, 7.133, 16.874], [8.412, 2.031, 17.139], [7.341, 10.282, 23.34], [1.602, 3.226, 15.443], [9.878, 5.159, 24.717], [4.902, 9.01, 17.665], [5.358, 8.337, 22.559], [7.366, 6.741, 22.356], [2.811, 7.931, 20.936], [3.903, 6.712, 24.058], [4.269, 10.47, 23.244], [4.359, 1.446, 21.143], [5.502, 6.397, 16.342], [9.35, 5.695, 17.982], [2.498, 10.248, 19.682], [5.536, 3.776, 20.172], [0.649, 10.218, 24.27], [3.018, 2.03, 14.534], [5.52, 8.613, 15.642], [9.899, 9.508, 15.412], [2.31, 1.726, 17.314], [6.522, 0.027, 16.354], [3.406, 7.33, 15.13], [0.615, 4.175, 17.03], [1.867, 4.682, 18.259], [3.748, 6.104, 16.35], [8.804, 8.452, 19.632], [7.32, 3.083, 12.296], [0.236, 1.701, 15.851], [5.446, 3.505, 13.175], [8.371, 0.578, 15.281], [2.364, 9.91, 14.44], [6.964, 1.14, 19.991], [10.465, 7.006, 14.103], [6.897, 6.022, 15.364], [1.286, 10.191, 16.516], [5.132, 6.931, 19.41], [9.389, 7.832, 15.371], [7.532, 3.343, 16.194], [4.292, 6.599, 11.813], [3.47, 3.732, 18.625], [7.619, 7.633, 15.153], [8.333, 6.754, 19.356], [2.095, 7.86, 13.499], [6.927, 0.044, 13.642], [4.547, 2.754, 16.799], [0.858, 4.471, 14.208]]}, "structure_after_r2SCAN": {"cell_angstrom": [10.5, 10.5, 30.0], "elements": "O O Si Si Si O O O Si O O Si O O Si O Si O Si Si O O O O O Si O Si O O O O Si O Si Si O O Si O O O O Si O O O O O O Si O O Si O O O O O O Si O Si O Si Si O O O Si Si O O O O O O O Hf O O Hf O Hf O Hf Hf O Hf O Hf Hf O O Hf O O O Hf O O O O O O Hf O O Hf O O Hf O O Hf O Hf O Hf O Hf Hf Hf O Hf O Hf O O O Hf O O O O O O O O O Hf O O Hf O Ho O O O O O Al Al Al O O Ho Ho O O O Al Ho O Al Al O O O O Ho O Ho O", "tags": "111000111001100110111010000111100000001000100111101011110011111010111000221111211121221112211211222122211221112111112111122122111212121122111112111111111111111111111111111111", "positions_angstrom": [[5.947, 10.415, 11.038], [9.98, 0.594, 10.642], [0.737, 6.937, 10.822], [5.177, 0.056, 6.918], [10.236, 8.836, 7.303], [8.065, 0.122, 8.617], [3.452, 4.138, 12.408], [3.744, 0.984, 10.245], [8.67, 3.228, 12.944], [1.141, 4.42, 7.697], [4.697, 5.555, 5.737], [0.008, 5.47, 13.23], [6.008, 5.73, 13.58], [2.021, 5.082, 5.332], [1.091, 3.98, 6.131], [1.596, 0.895, 12.43], [5.73, 10.088, 12.608], [6.965, 6.523, 6.88], [9.133, 10.079, 9.73], [5.114, 3.598, 9.211], [0.94, 6.424, 9.29], [5.476, 10.496, 8.481], [7.943, 6.883, 9.2], [4.266, 1.364, 6.518], [8.49, 2.088, 6.888], [3.159, 6.142, 5.863], [2.283, 10.496, 5.547], [5.318, 0.78, 9.846], [1.051, 5.772, 11.99], [0.044, 0.425, 18.512], [2.944, 5.204, 9.846], [9.384, 10.019, 6.508], [2.674, 8.983, 6.061], [4.204, 9.258, 6.638], [2.622, 1.268, 6.531], [8.585, 3.684, 6.544], [8.774, 4.814, 7.724], [2.877, 6.382, 7.45], [2.678, 1.849, 9.384], [6.706, 0.15, 6.311], [2.934, 7.616, 5.179], [1.292, 8.655, 6.892], [1.421, 2.308, 10.284], [8.154, 0.487, 7.039], [1.854, 2.555, 5.952], [8.259, 9.117, 10.679], [3.602, 3.07, 8.794], [9.045, 4.846, 12.962], [5.191, 4.384, 10.635], [9.471, 7.399, 7.111], [3.796, 5.093, 11.202], [7.084, 4.106, 5.953], [6.979, 7.022, 11.548], [0.496, 1.581, 11.431], [8.462, 2.668, 14.467], [5.41, 8.471, 13.033], [10.009, 3.853, 5.698], [5.543, 4.683, 8.101], [4.297, 0.318, 12.945], [9.641, 7.026, 11.137], [8.206, 7.506, 10.646], [1.596, 8.157, 11.388], [2.792, 0.626, 13.514], [2.164, 1.002, 8.09], [5.7, 6.92, 12.487], [2.068, 5.464, 8.513], [10.02, 2.528, 12.289], [5.968, 2.249, 9.506], [5.946, 3.142, 15.042], [8.352, 6.4, 7.743], [6.032, 5.204, 6.627], [10.206, 9.215, 8.884], [9.232, 3.125, 22.936], [1.726, 9.986, 22.317], [7.803, 8.702, 20.907], [8.041, 4.903, 16.111], [3.152, 4.297, 15.834], [1.146, 3.021, 19.038], [3.168, 8.386, 22.766], [10.127, 5.02, 21.201], [7.67, 3.908, 21.053], [6.181, 7.497, 20.603], [9.81, 8.469, 24.58], [5.82, 3.53, 21.928], [1.756, 1.391, 24.242], [2.937, 1.349, 22.579], [6.209, 10.227, 18.155], [4.824, 5.489, 21.674], [7.24, 2.862, 19.228], [3.985, 3.168, 22.732], [8.543, 1.206, 22.731], [0.517, 10.343, 20.456], [7.905, 9.217, 18.224], [6.667, 4.542, 23.476], [5.734, 0.022, 21.597], [4.652, 1.124, 18.15], [9.622, 6.819, 22.695], [7.069, 7.532, 24.507], [5.794, 6.406, 23.555], [10.398, 8.377, 20.029], [9.737, 9.961, 22.441], [1.361, 3.341, 22.442], [1.837, 8.437, 24.396], [6.594, 1.781, 22.395], [3.038, 5.986, 17.892], [0.483, 6.712, 24.156], [1.58, 6.601, 22.457], [9.571, 1.438, 20.914], [4.139, 5.086, 19.592], [1.67, 1.544, 20.894], [1.749, 4.816, 24.465], [2.967, 1.555, 19.128], [9.161, 3.536, 18.828], [6.36, 3.378, 17.528], [10.262, 2.169, 17.584], [5.325, 9.285, 19.969], [8.576, 5.029, 22.697], [2.008, 8.444, 17.361], [0.144, 3.146, 20.737], [2.406, 5.013, 20.644], [0.818, 6.59, 20.569], [2.88, 4.962, 22.756], [0.368, 3.174, 24.136], [0.594, 5.706, 18.797], [8.239, 8.329, 23.102], [9.752, 1.209, 24.424], [3.331, 8.351, 18.726], [9.779, 7.038, 16.741], [8.317, 1.887, 16.964], [7.236, 10.122, 23.1], [1.553, 3.099, 15.262], [9.773, 5.0, 24.477], [4.788, 8.879, 17.458], [5.253, 8.177, 22.318], [7.257, 6.585, 22.114], [2.707, 7.785, 20.701], [3.798, 6.552, 23.817], [4.164, 10.31, 23.004], [4.259, 1.295, 20.916], [5.463, 6.265, 16.207], [9.281, 5.556, 17.79], [2.392, 10.105, 19.416], [5.452, 3.618, 19.948], [0.544, 10.059, 24.03], [3.06, 1.928, 14.439], [5.472, 8.45, 15.493], [9.844, 9.415, 15.263], [2.221, 1.598, 17.098], [6.448, -0.126, 16.144], [3.421, 7.204, 14.946], [0.565, 4.041, 16.833], [1.798, 4.543, 18.076], [3.711, 5.964, 16.165], [8.712, 8.292, 19.405], [7.31, 3.055, 12.142], [0.156, 1.596, 15.642], [5.439, 3.446, 13.032], [8.317, 0.474, 15.125], [2.311, 9.838, 14.386], [6.875, 0.992, 19.772], [10.432, 6.928, 14.015], [6.858, 5.904, 15.232], [1.171, 10.097, 16.42], [5.066, 6.774, 19.174], [9.325, 7.747, 15.244], [7.453, 3.208, 16.017], [4.288, 6.574, 11.737], [3.394, 3.589, 18.41], [7.57, 7.514, 15.01], [8.264, 6.587, 19.168], [1.987, 7.825, 13.495], [6.955, 0.032, 13.48], [4.467, 2.615, 16.579], [0.816, 4.389, 14.076]]}, "notes_on_the_results": {"known_limit": "Where our DFT code holds a lanthanide's 4f shell in the core, it uses pslibrary's PAW files with an added f projector. That projector was set by agreement with VASP, so a repeat in VASP isn't wholly independent. "}, "run_times": ["melt and quench of 2 cells with the learned potential PET-MAD, 64 runs (174 atoms): 2,247 to 5,195 s each on 4 vCPUs (AMD EPYC, Intel Xeon).", "r²SCAN relaxation in our DFT code, 128 runs (174 atoms): 154 to 872 s each on 16 vCPUs (AMD EPYC, Intel Xeon).", "HSE06 single point in our DFT code, 4 runs (174 atoms): 819 to 1,365 s each on 16 vCPUs (AMD EPYC, Intel Xeon)."]}